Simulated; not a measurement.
{"formula": "Ru2Si3", "space_group": "Pbcn", "property": "Bader charges", "method": {"name": "r²SCAN, with Bader's analysis of the density", "program": "our DFT code", "known_error": "In our tests on over 100 crystals, our DFT code's and VASP's mean charges of an element differed by 0.01 e in the median, and by about 0.3 e at most, in perchlorates, where our DFT code's match a calculation with all the electrons."}, "notes": ["Sites are numbered by element in the order of the structure's list, and are given only where an element's atoms differ by 0.05 e or more.", "A Bader charge is not an oxidation state: in a salt it's usually smaller, and in an alloy it also counts how the atoms share the space.", "Our own script averages the atoms' charges, and gives any maximum of the density on a bond between two like atoms of a non-metal or metalloid to those atoms.", "The remaining notes are on the crystal's structure and ground state.", "In an intermetallic compound, boride, carbide or silicide of a transition metal, the gap in r²SCAN can be too wide as well as too narrow."], "caution": "The crystal's structure or ground state is in some doubt; see the notes after the results.", "values": {"mean_charges_e": {"Ru": -0.96, "Si": 0.64}, "charges_of_unlike_sites_e": {"Ru1": -1.0, "Ru2": -0.99, "Ru3": -0.92}, "mean_basin_volumes_Å3": {"Ru": 16.8, "Si": 11.6}}, "structure": {"cell": {"a": 11.084, "b": 8.946, "c": 5.537}, "sites": [["Ru", "4c", 0, 0.0399, 0.25], ["Ru", "4c", 0, 0.5761, 0.25], ["Ru", "8d", 0.2457, 0.1877, 0.2372], ["Si", "8d", 0.0739, 0.2061, 0.9427], ["Si", "8d", 0.1328, 0.3971, 0.3964], ["Si", "8d", 0.1792, 0.0631, 0.5869]], "relaxed_in": "r²SCAN", "starting_structure": "a calculated one from the Materials Project"}, "ground_state": {"method": "r²SCAN", "program": "our DFT code", "energy_above_hull_meV_per_atom": 0, "magnetic_order": "none"}, "notes_on_the_results": {"notes": ["The remaining notes are on the crystal's structure and ground state.", "Learned potentials relaxed some other structures of this formula and put them higher, and DFT didn't calculate them, so one may still be lower."]}, "run_times": {"this_property": ["Our DFT code, r²SCAN single point with Bader charges (40 atoms, 90 k-points): 39 s on 16 vCPUs (AMD EPYC)."]}}